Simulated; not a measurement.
{"formula": "CoSO4", "space_group": "Cmcm", "property": "altermagnetism and spin splitting", "method": {"name": "r²SCAN+U (U = 2.3 eV on Co)", "program": "dft", "known_error": "Its classing of a given order agreed with a second analysis for all 137 antiferromagnets in our tests, so it is as sure as the calculated order and structure."}, "notes": ["The remaining notes are on the crystal's structure and ground state.", "In our tests on oxides, the gap in r²SCAN with a U missed measured ones by 0.5 eV on average, and was about as often too wide as too narrow.", "r²SCAN+U can choose the wrong magnetic order, or give one to a crystal that really has none."], "structure": {"cell": {"a": 5.19, "b": 7.905, "c": 6.536}, "sites": [["Co", "4a", 0, 0, 0], ["S", "4c", 0, 0.3508, 0.25], ["O", "8f", 0, 0.2503, 0.0624], ["O", "8g", 0.2348, 0.4616, 0.25]], "relaxed_in": "r²SCAN+U (U = 2.3 eV on Co)", "starting_structure": "a calculated one from the Materials Project"}, "values": {"is_altermagnet": false, "largest_spin_moment_within_a_sphere_μB": 2.62, "best_other_order_less_best_altermagnet_meV_per_magnetic_atom": -1.1}, "measured": ["Measured: ordered moment 3.3 μB (CrVO4 type, for Co).", "Measured: ordered moment 3.3 μB (α, for Co, 4.2 K)."], "ground_state": {"method": "r²SCAN+U", "program": "dft", "energy_above_hull_meV_per_atom": 0, "magnetic_order": "antiferromagnetic"}, "notes_on_the_results": {"notes": ["In the calculated order, spins are parallel out to 3.27 Å, and opposed in all of the Co–Co pairs at 4.73 Å and in none at 5.19 Å. The real crystal's pattern can be another.", "It isn't an altermagnet, since a translation takes one spin's atoms to the other's, which makes the two spins' bands the same at every k-point. Of the orders that were searched, the best altermagnet lies 1.1 meV per Co higher. That compares the best order of each sort on the structure and k-points of the search's rougher runs, and so leaves out what each gains by relaxing."]}}